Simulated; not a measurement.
{"material": "MoNi₃ on 6H-SiC(0001)", "family": "contacts to silicon carbide", "design": {"semiconductor": "6H-SiC", "face": "(0001)", "contact": "MoNi3"}, "name": "MoNi₃ on 6H-SiC(0001)", "semiconductor": "6H-SiC", "semiconductor_face": "(0001)", "contact": "MoNi3", "contact_structure": "relaxed from COD 1522820", "contact_space_group": "Pmmn", "spin": "none, so any magnetic order is left out", "terminating_element": null, "segregated_element": null, "method": "Periodic cells of alternating semiconductor and contact, each with two interfaces and its own orientation of the contact, which takes the strain. The learned potential PET-MAD chose each cell's endings and arrangement. Our DFT code then relaxed all but the semiconductor's middle in r²SCAN (PAW, 480 eV). A barrier joins r²SCAN's Fermi level to the bulk's HSE06 band edges through the electrostatic potential in that middle, with spin–orbit coupling in the valence edge. It is the named face's, and the interface energy is the mean of that face's and the opposite one's. The interface energy is against the bulk semiconductor and the strained contact, whose strain energy is the learned potential's, at the chemical potentials given, which are in the middle of any range that is left free, and against the pure element for any added atoms. That with no reservoir has each cell at the potentials that favour it least, of those that the two crystals allow. A relaxation has settled once its forces are under 0.12 eV/Å and the next step promises under 0.03 eV, or once they are under 0.35 eV/Å and two steps have gained under 0.03 eV.", "check_against_measurements": {"summary": "This method failed its comparison with measurements on such contacts. Against 8 published barriers of cleanly laid or reacted contacts on bare 6H-SiC, it was 0.39 eV off (root mean square), and 0.18 eV too high on average. Seven more, on oxygen-covered 3C-SiC, were 0.71 eV too low. Over all 15, the difference between two contacts was 0.51 eV off, which is worse than the 0.41 eV of predicting none, and had the right sign in only 12 of 23 pairs that differ by 0.2 eV or more. Most compounds, and interface energies, are unchecked. The calculated gaps are 0.11 to 0.14 eV under the measured ones in Hara's thesis (Kyoto University). So these values are this method's, and aren't known to be a real contact's.", "properties": {}}, "notes": ["on this polar face the barrier is rough, as the potential's slope in the semiconductor's middle is followed in a straight line to the face", "every interface is clean and at 0 K; the search lets the outer 3 to 4 Å of each crystal mix, which for a reactive metal can take up most or all of the contact, as that may be only 11 Å thick", "the search is short and can miss the lowest arrangement, and the barriers have no image lowering or band bending", "the k-mesh is shifted to leave out the zone's centre, so states at a band's very edge aren't sampled; a negative barrier means that the Fermi level lies in the band, and its size is rough", "VASP supplied the band edges' small steps from the k-mesh to the true extrema, and the spin–orbit shift", "the search could add or remove outer atoms, so the element that meets the contact needn't be the one that usually ends this face"], "electron_barrier_eV": 1.22, "hole_barrier_eV": 1.69, "hse06_band_gap_eV": 2.91, "interface_energy_J_per_m2": 1.55, "interface_energy_with_no_reservoir_J_per_m2": 1.94, "values_are": "means over the cells", "cells_without_a_result": 0, "barrier_standard_error_eV": 0.19, "barrier_standard_error_is": "from the 0.27 eV by which such a contact's cells usually scatter", "chemical_potentials_against_the_elements_eV": {"Si": -0.36, "C": -0.36, "Mo": -0.11, "Ni": -0.04}, "cells": [{"contact_face": "(011)", "contact_strains_percent": [5.9, -3.1], "area_angstrom2": 57.4, "formula": "C63Mo16Ni56Si71", "electron_barrier_eV": 1.13, "hole_barrier_eV": 1.78, "interface_energy_J_per_m2": 1.43, "rough_electron_barrier_at_the_opposite_face_eV": 1.42, "k_mesh": [4, 4, 1], "largest_force_eV_per_angstrom": 0.101, "relaxation_settled": true, "thickest_mixed_layer_angstrom": 0.8, "contact_atoms": 72, "contact_atoms_over_3.6_angstrom_from_the_semiconductors": 45, "structure_from_the_learned_potential": {"lattice_angstrom": [[-1.538, 7.993, 0.0], [-6.153, -5.329, 0.0], [-1.18, -0.441, 39.267]], "species": ["Ni", "Ni", "Ni", "Ni", "Mo", "Mo", "Mo", "Ni", "Mo", "Ni", "Ni", "Ni", "Ni", "Ni", "Ni", "Ni", "Ni", "Ni", "Si", "Si", "Ni", "Si", "Si", "Si", "Si", "Si", "C", "C", "C", "C", "C", "C", "C", "Si", "Si", "Si", "Si", "Si", "Si", "Si", "C", "C", "C", "C", "C", "C", "C", "Si", "Si", "Si", "Si", "Si", "Si", "Si", "C", "C", "C", "C", "C", "C", "C", "Si", "Si", "Si", "Si", "Si", "Si", "Si", "C", "C", "C", "C", "C", "C", "C", "Si", "Si", "Si", "Si", "Si", "Si", "Si", "C", "C", "C", "C", "C", "C", "C", "Si", "Si", "Si", "Si", "Si", "Si", "Si", "C", "C", "C", "C", "C", "C", "C", "Si", "Si", "Si", "Si", "Si", "Si", "Si", "C", "C", "C", "C", "C", "C", "C", "Si", "Si", "Si", "Si", "Si", "Si", "Si", "C", "C", "C", "C", "C", "C", "C", "Si", "Si", "Si", "Si", "Si", "Si", "Si", "C", "C", "C", "C", "C", "C", "C", "Si", "Si", "Si", "Si", "Si", "Si", "Si", "Ni", "Ni", "Ni", "Si", "Ni", "Ni", "Ni", "Ni", "Ni", "Ni", "Mo", "Mo", "Mo", "Mo", "Ni", "Ni", "Ni", "Ni", "Ni", "Ni", "Ni", "Ni", "Ni", "Ni", "Ni", "Ni", "Mo", "Mo", "Mo", "Mo", "Ni", "Ni", "Ni", "Ni", "Ni", "Ni", "Ni", "Ni", "Ni", "Ni", "Ni", "Ni", "Mo", "Mo", "Mo", "Mo", "Ni", "Ni", "Ni", "Ni", "Ni", "Ni", "Ni", "Ni"], "cartesian_positions_angstrom": [[-4.895, 4.847, -16.726], [-1.852, 7.508, -16.679], [-3.839, 0.511, -16.119], [-0.76, 3.109, -16.011], [-6.379, 0.316, -15.886], [-3.277, 2.943, -15.851], [-5.138, -4.154, -15.311], [-4.689, -1.608, -15.328], [-2.144, -1.528, -15.2], [-1.605, 0.925, -15.156], [-2.043, 4.662, -14.375], [-5.187, 2.0, -14.278], [-4.453, 4.252, -13.907], [-1.643, 7.399, -13.768], [-3.479, -0.024, -13.754], [-6.436, -3.386, -13.43], [-5.924, -0.16, -13.452], [-2.714, 2.315, -13.412], [-4.431, -2.102, -13.242], [-6.195, 3.404, -12.499], [-2.324, -1.805, -12.416], [-1.706, 0.493, -12.34], [-4.5, 1.169, -12.252], [-1.521, 5.926, -12.149], [-6.718, -1.705, -12.12], [-3.084, 4.02, -12.104], [-6.159, 3.539, -10.508], [-1.551, 0.838, -10.43], [-3.047, -1.783, -10.434], [-4.598, 0.932, -10.4], [-6.214, -1.781, -10.323], [-1.492, 6.205, -10.292], [-3.096, 3.584, -10.28], [-4.594, -0.899, -9.854], [-6.171, -3.586, -9.825], [-4.652, 4.475, -9.783], [-1.552, -0.92, -9.762], [-3.051, 1.782, -9.763], [-6.135, 1.798, -9.756], [-1.55, 4.45, -9.64], [-4.616, -0.884, -7.92], [-6.156, -3.571, -7.91], [-3.067, 1.774, -7.875], [-4.638, 4.444, -7.878], [-6.14, 1.789, -7.872], [-1.537, -0.893, -7.864], [-1.543, 4.441, -7.796], [-4.63, -2.66, -7.261], [-3.079, -0.007, -7.251], [-7.692, 2.66, -7.242], [-4.609, 2.673, -7.239], [-6.139, 0.006, -7.235], [-1.53, 2.65, -7.228], [-3.097, 5.332, -7.222], [-4.623, -2.662, -5.357], [-6.148, 0.004, -5.343], [-3.081, -0.002, -5.351], [-4.612, 2.667, -5.345], [0.001, -0.001, -5.346], [-1.536, 2.656, -5.338], [-3.085, 5.33, -5.334], [-6.152, -3.555, -4.718], [-1.538, 4.44, -4.723], [-4.615, -0.889, -4.72], [-6.151, 1.778, -4.72], [-1.541, -0.886, -4.72], [-3.078, 1.773, -4.72], [-4.621, 4.443, -4.72], [-6.153, -3.553, -2.831], [-1.538, 4.441, -2.831], [-4.615, -0.888, -2.831], [-6.153, 1.776, -2.831], [-1.538, -0.888, -2.831], [-3.077, 1.776, -2.831], [-4.615, 4.441, -2.831], [-1.538, 0.888, -2.204], [-3.077, 3.553, -2.204], [-6.153, -1.776, -2.204], [-1.538, 6.217, -2.204], [-3.077, -1.776, -2.204], [-4.615, 0.888, -2.204], [-6.153, 3.553, -2.204], [-1.538, 0.888, -0.317], [-3.077, 3.553, -0.317], [-6.153, -1.776, -0.317], [-1.538, 6.217, -0.317], [-3.077, -1.776, -0.317], [-4.615, 0.888, -0.317], [-6.153, 3.553, -0.317], [-4.615, -2.664, 0.314], [-6.153, 0.0, 0.314], [-3.077, 0.0, 0.314], [-4.615, 2.664, 0.314], [0.0, 0.0, 0.314], [-1.538, 2.664, 0.314], [-3.077, 5.329, 0.314], [-4.615, -2.664, 2.206], [-6.153, 0.0, 2.206], [-3.077, 0.0, 2.206], [-4.615, 2.664, 2.206], [0.0, 0.0, 2.206], [-1.538, 2.664, 2.206], [-3.077, 5.329, 2.206], [-1.538, 0.888, 2.831], [-3.077, 3.553, 2.831], [-6.153, -1.776, 2.831], [-1.538, 6.217, 2.831], [-3.077, -1.776, 2.831], [-4.615, 0.888, 2.831], [-6.153, 3.553, 2.831], [-1.541, 0.891, 4.72], [-3.076, 3.555, 4.723], [-6.154, -1.778, 4.726], [-1.535, 6.218, 4.722], [-3.074, -1.775, 4.718], [-4.617, 0.888, 4.724], [-6.155, 3.554, 4.722], [-6.157, -3.557, 5.352], [-1.536, 4.444, 5.354], [-4.612, -0.892, 5.346], [-6.154, 1.78, 5.352], [-1.533, -0.886, 5.339], [-3.081, 1.778, 5.346], [-4.616, 4.442, 5.343], [-1.528, -0.882, 7.219], [-4.62, 4.443, 7.23], [-4.604, -0.898, 7.235], [-3.084, 1.779, 7.237], [-6.165, -3.561, 7.25], [-6.154, 1.789, 7.252], [-1.535, 4.452, 7.26], [-6.12, 0.013, 7.856], [-1.549, 2.66, 7.86], [-3.056, -0.008, 7.854], [-3.099, 5.354, 7.861], [-4.614, 2.679, 7.869], [-4.623, -2.681, 7.865], [-1.552, 7.988, 7.905], [-3.033, -0.042, 9.73], [-3.121, 5.368, 9.744], [-1.562, 2.646, 9.751], [-6.114, 0.003, 9.764], [-4.621, 2.674, 9.765], [-4.631, -2.712, 9.766], [-0.031, -0.01, 9.836], [-1.565, 4.474, 10.198], [-4.524, -0.962, 10.361], [-3.125, 1.69, 10.382], [-6.167, 1.81, 10.393], [-4.613, 4.475, 10.467], [-6.178, -3.539, 10.476], [-1.557, -0.902, 10.606], [-1.954, 2.922, 11.849], [-4.644, 2.718, 11.93], [-5.407, 0.284, 11.941], [-1.502, 5.179, 12.448], [-3.611, -1.578, 12.518], [-0.488, 1.09, 12.616], [-3.045, 0.906, 12.743], [-6.011, -1.869, 12.864], [-6.595, 1.848, 13.379], [-3.499, 4.468, 13.388], [-1.434, -1.006, 13.431], [-4.437, -3.723, 13.506], [-1.812, 2.544, 14.259], [-4.848, -0.116, 14.265], [-4.368, 2.389, 14.383], [-1.255, 5.042, 14.586], [-3.217, -2.032, 15.025], [-0.136, 0.625, 15.044], [-5.711, -2.266, 15.28], [-2.631, 0.409, 15.231], [-3.128, 4.06, 15.844], [-6.184, 1.418, 15.84], [-5.619, 3.853, 15.992], [-2.553, 6.525, 16.028], [-4.475, -0.575, 16.691], [-1.406, 2.089, 16.694], [-3.945, 1.918, 16.808], [-7.011, -0.762, 16.891], [-4.364, 5.51, 17.507], [-7.446, 2.846, 17.509], [-5.357, -2.671, 17.683], [-2.286, 0.002, 17.675], [-2.71, 3.588, 18.323], [-5.775, 0.934, 18.307], [-5.206, 3.374, 18.493], [-2.134, 6.042, 18.505], [-1.042, 1.674, 19.124], [-4.116, -0.991, 19.122], [-3.548, 1.463, 19.276], [-6.636, -1.199, 19.281], [-3.965, 5.046, 19.95], [-7.04, 2.387, 19.944], [-1.891, -0.458, 20.114], [-4.956, -3.124, 20.098], [-2.317, 3.125, 20.786], [-5.376, 0.474, 20.743], [-4.837, 2.949, 20.944], [-1.772, 5.622, 20.939], [-0.64, 1.222, 21.591], [-3.726, -1.451, 21.611], [-3.151, 1.006, 21.763], [-6.284, -1.613, 21.685], [-6.658, 1.952, 22.384], [-3.599, 4.617, 22.398]]}, "structure_relaxed_in_r2scan": {"lattice_angstrom": [[-1.538, 7.993, 0.0], [-6.153, -5.329, 0.0], [-1.154, -0.448, 39.247]], "species": ["Ni", "Ni", "Ni", "Ni", "Mo", "Mo", "Mo", "Ni", "Mo", "Ni", "Ni", "Ni", "Ni", "Ni", "Ni", "Ni", "Ni", "Ni", "Si", "Si", "Ni", "Si", "Si", "Si", "Si", "Si", "C", "C", "C", "C", "C", "C", "C", "Si", "Si", "Si", "Si", "Si", "Si", "Si", "C", "C", "C", "C", "C", "C", "C", "Si", "Si", "Si", "Si", "Si", "Si", "Si", "C", "C", "C", "C", "C", "C", "C", "Si", "Si", "Si", "Si", "Si", "Si", "Si", "C", "C", "C", "C", "C", "C", "C", "Si", "Si", "Si", "Si", "Si", "Si", "Si", "C", "C", "C", "C", "C", "C", "C", "Si", "Si", "Si", "Si", "Si", "Si", "Si", "C", "C", "C", "C", "C", "C", "C", "Si", "Si", "Si", "Si", "Si", "Si", "Si", "C", "C", "C", "C", "C", "C", "C", "Si", "Si", "Si", "Si", "Si", "Si", "Si", "C", "C", "C", "C", "C", "C", "C", "Si", "Si", "Si", "Si", "Si", "Si", "Si", "C", "C", "C", "C", "C", "C", "C", "Si", "Si", "Si", "Si", "Si", "Si", "Si", "Ni", "Ni", "Ni", "Si", "Ni", "Ni", "Ni", "Ni", "Ni", "Ni", "Mo", "Mo", "Mo", "Mo", "Ni", "Ni", "Ni", "Ni", "Ni", "Ni", "Ni", "Ni", "Ni", "Ni", "Ni", "Ni", "Mo", "Mo", "Mo", "Mo", "Ni", "Ni", "Ni", "Ni", "Ni", "Ni", "Ni", "Ni", "Ni", "Ni", "Ni", "Ni", "Mo", "Mo", "Mo", "Mo", "Ni", "Ni", "Ni", "Ni", "Ni", "Ni", "Ni", "Ni"], "cartesian_positions_angstrom": [[-4.905, 4.84, -16.702], [-1.861, 7.479, -16.676], [-3.871, 0.511, -16.084], [-0.803, 3.138, -15.993], [-6.39, 0.317, -15.887], [-3.296, 2.939, -15.835], [-5.154, -4.206, -15.306], [-4.711, -1.638, -15.31], [-2.154, -1.523, -15.207], [-1.61, 0.934, -15.172], [-2.068, 4.695, -14.371], [-5.204, 1.991, -14.239], [-4.482, 4.258, -13.877], [-1.651, 7.379, -13.773], [-3.427, -0.028, -13.742], [-6.447, -3.336, -13.451], [-5.895, -0.222, -13.472], [-2.732, 2.316, -13.427], [-4.399, -2.074, -13.228], [-6.244, 3.457, -12.495], [-2.274, -1.789, -12.449], [-1.666, 0.531, -12.334], [-4.513, 1.091, -12.247], [-1.495, 5.909, -12.138], [-6.714, -1.699, -12.085], [-3.052, 4.022, -12.107], [-6.163, 3.54, -10.513], [-1.55, 0.844, -10.429], [-3.038, -1.778, -10.423], [-4.604, 0.931, -10.403], [-6.21, -1.781, -10.308], [-1.491, 6.2, -10.286], [-3.096, 3.582, -10.289], [-4.588, -0.901, -9.841], [-6.171, -3.585, -9.814], [-4.648, 4.476, -9.788], [-1.548, -0.915, -9.761], [-3.052, 1.781, -9.768], [-6.137, 1.798, -9.757], [-1.549, 4.45, -9.632], [-4.612, -0.882, -7.913], [-6.152, -3.571, -7.901], [-3.067, 1.774, -7.878], [-4.636, 4.442, -7.88], [-6.139, 1.789, -7.872], [-1.53, -0.892, -7.861], [-1.545, 4.442, -7.792], [-4.625, -2.661, -7.26], [-3.073, -0.006, -7.252], [-7.687, 2.661, -7.24], [-4.608, 2.672, -7.243], [-6.139, 0.007, -7.238], [-1.531, 2.649, -7.232], [-3.096, 5.334, -7.224], [-4.621, -2.66, -5.355], [-6.147, 0.004, -5.343], [-3.078, -0.001, -5.35], [-4.61, 2.667, -5.347], [0.005, -0.0, -5.344], [-1.534, 2.656, -5.341], [-3.085, 5.329, -5.334], [-6.151, -3.554, -4.719], [-1.538, 4.44, -4.725], [-4.614, -0.887, -4.722], [-6.149, 1.778, -4.72], [-1.538, -0.886, -4.721], [-3.076, 1.774, -4.721], [-4.62, 4.442, -4.721], [-6.153, -3.553, -2.831], [-1.538, 4.441, -2.831], [-4.615, -0.888, -2.831], [-6.153, 1.776, -2.831], [-1.538, -0.888, -2.831], [-3.077, 1.776, -2.831], [-4.615, 4.441, -2.831], [-1.538, 0.888, -2.204], [-3.077, 3.553, -2.204], [-6.153, -1.776, -2.204], [-1.538, 6.217, -2.204], [-3.077, -1.776, -2.204], [-4.615, 0.888, -2.204], [-6.153, 3.553, -2.204], [-1.538, 0.888, -0.317], [-3.077, 3.553, -0.317], [-6.153, -1.776, -0.317], [-1.538, 6.217, -0.317], [-3.077, -1.776, -0.317], [-4.615, 0.888, -0.317], [-6.153, 3.553, -0.317], [-4.615, -2.664, 0.314], [-6.153, 0.0, 0.314], [-3.077, 0.0, 0.314], [-4.615, 2.664, 0.314], [0.0, 0.0, 0.314], [-1.538, 2.664, 0.314], [-3.077, 5.329, 0.314], [-4.615, -2.664, 2.206], [-6.153, 0.0, 2.206], [-3.077, 0.0, 2.206], [-4.615, 2.664, 2.206], [0.0, 0.0, 2.206], [-1.538, 2.664, 2.206], [-3.077, 5.329, 2.206], [-1.538, 0.888, 2.831], [-3.077, 3.553, 2.831], [-6.153, -1.776, 2.831], [-1.538, 6.217, 2.831], [-3.077, -1.776, 2.831], [-4.615, 0.888, 2.831], [-6.153, 3.553, 2.831], [-1.544, 0.891, 4.717], [-3.079, 3.557, 4.721], [-6.158, -1.776, 4.724], [-1.539, 6.22, 4.719], [-3.077, -1.773, 4.717], [-4.622, 0.891, 4.721], [-6.158, 3.556, 4.719], [-6.161, -3.555, 5.35], [-1.54, 4.447, 5.352], [-4.617, -0.888, 5.343], [-6.159, 1.784, 5.35], [-1.537, -0.883, 5.341], [-3.085, 1.78, 5.342], [-4.62, 4.444, 5.341], [-1.537, -0.879, 7.22], [-4.629, 4.447, 7.224], [-4.612, -0.891, 7.23], [-3.091, 1.782, 7.229], [-6.173, -3.559, 7.244], [-6.16, 1.792, 7.247], [-1.543, 4.457, 7.253], [-6.13, 0.018, 7.855], [-1.558, 2.665, 7.854], [-3.065, -0.004, 7.855], [-3.11, 5.355, 7.86], [-4.621, 2.682, 7.865], [-4.634, -2.674, 7.863], [-1.56, 7.991, 7.908], [-3.055, -0.035, 9.728], [-3.136, 5.366, 9.736], [-1.571, 2.652, 9.737], [-6.134, 0.008, 9.762], [-4.628, 2.678, 9.757], [-4.65, -2.698, 9.756], [-0.041, -0.007, 9.84], [-1.588, 4.479, 10.2], [-4.548, -0.952, 10.378], [-3.134, 1.699, 10.378], [-6.169, 1.82, 10.391], [-4.637, 4.487, 10.462], [-6.19, -3.532, 10.468], [-1.578, -0.907, 10.611], [-1.936, 2.913, 11.85], [-4.662, 2.764, 11.93], [-5.448, 0.297, 11.965], [-1.549, 5.192, 12.431], [-3.591, -1.581, 12.505], [-0.455, 1.095, 12.602], [-3.042, 0.921, 12.766], [-5.997, -1.86, 12.895], [-6.595, 1.863, 13.401], [-3.492, 4.467, 13.449], [-1.416, -1.005, 13.445], [-4.417, -3.721, 13.543], [-1.767, 2.513, 14.255], [-4.813, -0.144, 14.27], [-4.34, 2.365, 14.392], [-1.206, 5.018, 14.56], [-3.196, -2.034, 15.04], [-0.123, 0.624, 15.051], [-5.702, -2.257, 15.297], [-2.618, 0.418, 15.252], [-3.097, 4.052, 15.842], [-6.167, 1.404, 15.837], [-5.593, 3.833, 16.017], [-2.526, 6.497, 16.036], [-4.471, -0.564, 16.707], [-1.402, 2.099, 16.713], [-3.922, 1.92, 16.82], [-7.001, -0.757, 16.905], [-4.345, 5.497, 17.516], [-7.432, 2.825, 17.511], [-5.332, -2.693, 17.678], [-2.264, -0.02, 17.671], [-2.702, 3.584, 18.322], [-5.763, 0.931, 18.304], [-5.204, 3.371, 18.508], [-2.126, 6.036, 18.526], [-1.026, 1.663, 19.124], [-4.105, -1.003, 19.114], [-3.541, 1.448, 19.286], [-6.63, -1.21, 19.292], [-3.964, 5.052, 19.968], [-7.039, 2.391, 19.96], [-1.887, -0.458, 20.109], [-4.95, -3.132, 20.097], [-2.316, 3.112, 20.776], [-5.37, 0.455, 20.74], [-4.827, 2.925, 20.942], [-1.753, 5.601, 20.933], [-0.635, 1.214, 21.602], [-3.723, -1.456, 21.596], [-3.151, 0.995, 21.755], [-6.274, -1.636, 21.693], [-6.639, 1.93, 22.382], [-3.573, 4.572, 22.408]]}}, {"contact_face": "(010)", "contact_strains_percent": [4.4, -4.8], "area_angstrom2": 73.8, "formula": "C81Mo24Ni80Si89", "electron_barrier_eV": 1.31, "hole_barrier_eV": 1.6, "interface_energy_J_per_m2": 1.67, "rough_electron_barrier_at_the_opposite_face_eV": 1.4, "k_mesh": [4, 4, 1], "largest_force_eV_per_angstrom": 0.067, "relaxation_settled": true, "thickest_mixed_layer_angstrom": 0.1, "contact_atoms": 104, "contact_atoms_over_3.6_angstrom_from_the_semiconductors": 72, "structure_from_the_learned_potential": {"lattice_angstrom": [[9.23, 0.0, 0.0], [-4.615, 7.993, 0.0], [4.599, -0.677, 40.598]], "species": ["Ni", "Ni", "Ni", "Ni", "Ni", "Ni", "Ni", "Ni", "Mo", "Ni", "Ni", "Mo", "Ni", "Ni", "Mo", "Mo", "Ni", "Ni", "Ni", "Ni", "Ni", "Ni", "Ni", "Si", "Si", "Si", "Si", "Si", "Ni", "Si", "Si", "Si", "C", "C", "C", "C", "C", "C", "C", "C", "C", "Si", "Si", "Si", "Si", "Si", "Si", "Si", "Si", "Si", "C", "C", "C", "C", "C", "C", "C", "C", "C", "Si", "Si", "Si", "Si", "Si", "Si", "Si", "Si", "Si", "C", "C", "C", "C", "C", "C", "C", "C", "C", "Si", "Si", "Si", "Si", "Si", "Si", "Si", "Si", "Si", "C", "C", "C", "C", "C", "C", "C", "C", "C", "Si", "Si", "Si", "Si", "Si", "Si", "Si", "Si", "Si", "C", "C", "C", "C", "C", "C", "C", "C", "C", "Si", "Si", "Si", "Si", "Si", "Si", "Si", "Si", "Si", "C", "C", "C", "C", "C", "C", "C", "C", "C", "Si", "Si", "Si", "Si", "Si", "Si", "Si", "Si", "Si", "C", "C", "C", "C", "C", "C", "C", "C", "C", "Si", "Si", "Si", "Si", "Si", "Si", "Si", "Si", "Si", "C", "C", "C", "C", "C", "C", "C", "C", "C", "Si", "Si", "Si", "Si", "Si", "Si", "Si", "Si", "Si", "C", "C", "C", "C", "C", "C", "C", "C", "C", "Si", "Si", "Si", "Si", "Si", "Si", "Si", "Si", "Si", "Ni", "Ni", "Ni", "Ni", "Ni", "Ni", "Ni", "Ni", "Ni", "Ni", "Ni", "Mo", "Mo", "Mo", "Ni", "Mo", "Ni", "Ni", "Ni", "Ni", "Ni", "Ni", "Ni", "Ni", "Mo", "Mo", "Mo", "Mo", "Ni", "Ni", "Ni", "Ni", "Ni", "Ni", "Ni", "Ni", "Ni", "Ni", "Ni", "Ni", "Ni", "Ni", "Ni", "Ni", "Mo", "Mo", "Mo", "Mo", "Ni", "Ni", "Ni", "Ni", "Ni", "Ni", "Ni", "Ni", "Mo", "Mo", "Mo", "Mo", "Ni", "Ni", "Ni", "Ni", "Ni", "Ni", "Ni", "Ni", "Ni", "Ni", "Ni", "Ni", "Ni", "Ni", "Ni", "Ni", "Mo", "Mo", "Mo", "Mo"], "cartesian_positions_angstrom": [[4.341, 7.674, -15.995], [0.921, 5.695, -15.975], [3.282, 1.718, -15.968], [0.838, 1.86, -15.962], [6.681, 3.734, -15.969], [1.92, 7.897, -15.896], [4.269, 3.937, -15.907], [-1.514, 5.943, -15.824], [-0.323, 3.816, -14.916], [5.4, 5.837, -14.81], [7.903, 1.57, -14.73], [-2.692, 7.966, -14.712], [2.13, 3.612, -14.702], [-0.283, 7.859, -14.71], [5.542, 2.011, -14.462], [2.97, 5.854, -14.402], [0.079, 5.827, -13.623], [-2.15, 4.76, -13.583], [3.192, 1.831, -13.487], [4.589, 4.036, -13.471], [4.365, 7.775, -13.49], [1.811, 7.836, -13.453], [0.661, 2.112, -13.403], [5.146, 6.026, -12.331], [7.723, 1.274, -12.307], [4.511, 0.453, -12.294], [-0.277, 3.879, -12.298], [2.764, 3.705, -12.298], [-1.716, 6.681, -12.276], [6.3, 3.295, -12.19], [1.679, 6.001, -12.175], [1.689, 0.56, -12.171], [4.668, 6.177, -10.438], [7.718, 0.918, -10.417], [4.632, 0.853, -10.409], [-0.041, 3.619, -10.399], [3.022, 3.544, -10.399], [-1.543, 6.244, -10.349], [6.132, 3.519, -10.34], [1.53, 0.877, -10.334], [1.57, 6.21, -10.332], [3.133, 7.112, -9.826], [4.591, 4.419, -9.789], [3.086, 1.76, -9.787], [0.003, 1.816, -9.786], [-1.575, 4.484, -9.753], [-0.009, 7.081, -9.748], [6.156, 1.744, -9.757], [-3.056, 7.086, -9.721], [1.516, 4.441, -9.725], [3.097, 7.11, -7.911], [3.084, 1.772, -7.889], [4.602, 4.434, -7.888], [-0.001, 1.794, -7.888], [6.152, 1.761, -7.872], [-1.552, 4.446, -7.86], [0.007, 7.099, -7.858], [1.529, 4.437, -7.854], [-3.085, 7.104, -7.843], [3.076, 5.334, -7.249], [1.549, 7.981, -7.244], [0.001, 0.011, -7.243], [-1.536, 7.99, -7.236], [7.687, 2.668, -7.242], [4.614, 2.659, -7.243], [1.543, 2.659, -7.238], [-0.01, 5.327, -7.225], [6.139, 5.327, -7.231], [-0.004, 0.005, -5.347], [7.69, 2.664, -5.347], [6.147, 5.327, -5.339], [-1.538, 7.994, -5.342], [1.539, 2.662, -5.345], [-0.004, 5.328, -5.336], [1.543, 7.99, -5.348], [4.614, 2.663, -5.348], [3.076, 5.332, -5.352], [3.078, 7.106, -4.719], [6.154, 1.774, -4.722], [4.611, 4.44, -4.72], [-3.079, 7.107, -4.721], [-0.002, 1.777, -4.719], [-1.542, 4.439, -4.717], [0.001, 7.105, -4.719], [3.077, 1.775, -4.719], [1.538, 4.441, -4.721], [3.077, 7.105, -2.831], [6.153, 1.776, -2.831], [4.615, 4.441, -2.831], [-3.077, 7.105, -2.831], [0.0, 1.776, -2.831], [-1.538, 4.441, -2.831], [0.0, 7.105, -2.831], [3.077, 1.776, -2.831], [1.538, 4.441, -2.831], [1.538, 6.217, -2.204], [4.615, 0.888, -2.204], [3.077, 3.553, -2.204], [4.615, 6.217, -2.204], [7.692, 0.888, -2.204], [6.153, 3.553, -2.204], [-1.538, 6.217, -2.204], [1.538, 0.888, -2.204], [0.0, 3.553, -2.204], [1.538, 6.217, -0.317], [4.615, 0.888, -0.317], [3.077, 3.553, -0.317], [4.615, 6.217, -0.317], [7.692, 0.888, -0.317], [6.153, 3.553, -0.317], [-1.538, 6.217, -0.317], [1.538, 0.888, -0.317], [0.0, 3.553, -0.317], [0.0, 0.0, 0.314], [7.692, 2.664, 0.314], [6.153, 5.329, 0.314], [-1.538, 7.993, 0.314], [1.538, 2.664, 0.314], [0.0, 5.329, 0.314], [1.538, 7.993, 0.314], [4.615, 2.664, 0.314], [3.077, 5.329, 0.314], [0.0, 0.0, 2.206], [7.692, 2.664, 2.206], [6.153, 5.329, 2.206], [-1.538, 7.993, 2.206], [1.538, 2.664, 2.206], [0.0, 5.329, 2.206], [1.538, 7.993, 2.206], [4.615, 2.664, 2.206], [3.077, 5.329, 2.206], [1.538, 6.217, 2.831], [4.615, 0.888, 2.831], [3.077, 3.553, 2.831], [4.615, 6.217, 2.831], [7.692, 0.888, 2.831], [6.153, 3.553, 2.831], [-1.538, 6.217, 2.831], [1.538, 0.888, 2.831], [0.0, 3.553, 2.831], [1.54, 6.215, 4.723], [4.611, 0.889, 4.716], [3.077, 3.557, 4.725], [4.616, 6.216, 4.719], [7.696, 0.89, 4.722], [6.15, 3.556, 4.72], [-1.541, 6.218, 4.715], [1.539, 0.886, 4.723], [0.002, 3.556, 4.727], [3.082, 7.103, 5.344], [6.15, 1.777, 5.336], [4.614, 4.446, 5.358], [-3.079, 7.099, 5.351], [0.008, 1.779, 5.356], [-1.543, 4.446, 5.344], [-0.002, 7.103, 5.338], [3.072, 1.782, 5.346], [1.541, 4.44, 5.364], [6.149, 1.774, 7.21], [-0.003, 7.103, 7.216], [3.087, 7.103, 7.229], [3.068, 1.786, 7.232], [-1.547, 4.449, 7.231], [0.015, 1.784, 7.252], [-3.08, 7.094, 7.248], [4.611, 4.448, 7.263], [1.542, 4.439, 7.271], [1.544, 7.986, 7.831], [7.686, 2.668, 7.833], [3.075, 0.01, 7.84], [4.612, 2.654, 7.856], [-0.011, 5.33, 7.862], [-4.614, 7.999, 7.874], [3.072, 5.346, 7.893], [6.155, 5.32, 7.898], [1.551, 2.664, 7.923], [1.545, 7.97, 9.698], [7.668, 2.668, 9.689], [3.074, 0.015, 9.707], [4.611, 2.634, 9.743], [-0.03, 5.337, 9.758], [0.012, 0.011, 9.769], [3.054, 5.354, 9.816], [6.159, 5.308, 9.847], [1.538, 2.654, 9.871], [-0.008, 7.131, 10.337], [6.178, 1.742, 10.356], [4.564, 4.372, 10.373], [-3.062, 7.133, 10.397], [-0.068, 1.791, 10.446], [1.482, 4.486, 10.436], [3.082, 7.195, 10.475], [-1.504, 4.385, 10.472], [3.147, 1.721, 10.502], [3.103, 5.366, 11.999], [1.946, 2.943, 12.056], [5.722, 5.092, 12.09], [7.81, 1.0, 12.251], [-0.491, 3.279, 12.309], [5.399, 1.214, 12.388], [-0.265, 7.066, 12.478], [-2.63, 7.263, 12.534], [4.174, 3.418, 13.177], [0.702, 1.322, 13.356], [1.927, 7.266, 13.384], [0.914, 5.013, 13.352], [3.214, 1.11, 13.416], [4.393, 7.053, 13.384], [-1.502, 5.253, 13.427], [6.613, 3.0, 13.433], [2.051, 3.04, 14.544], [5.542, 5.041, 14.565], [3.089, 5.266, 14.584], [7.836, 1.004, 14.685], [-0.385, 3.242, 14.733], [-0.223, 6.97, 14.791], [5.408, 1.188, 14.78], [-2.644, 7.228, 14.844], [4.252, 3.24, 15.774], [1.956, 7.208, 15.912], [-1.513, 5.215, 15.933], [0.795, 1.232, 15.874], [0.969, 4.933, 15.87], [3.259, 0.981, 15.939], [4.413, 6.944, 15.884], [6.707, 2.945, 15.913], [3.102, 5.225, 17.095], [5.394, 1.254, 17.188], [-2.683, 7.248, 17.225], [-0.366, 3.236, 17.169], [2.084, 3.002, 17.123], [-0.24, 7.016, 17.231], [5.532, 5.0, 17.136], [7.843, 1.01, 17.188], [4.213, 3.301, 18.35], [1.905, 7.299, 18.423], [-1.555, 5.291, 18.436], [0.756, 1.296, 18.41], [0.914, 5.022, 18.38], [3.217, 1.029, 18.439], [4.367, 7.018, 18.402], [6.678, 3.025, 18.422], [2.065, 3.017, 19.613], [-0.236, 6.997, 19.67], [5.531, 5.015, 19.624], [7.85, 1.012, 19.654], [3.09, 5.242, 19.647], [5.405, 1.237, 19.683], [-2.678, 7.235, 19.709], [-0.368, 3.243, 19.683], [4.253, 3.231, 20.848], [1.947, 7.228, 20.916], [-1.516, 5.226, 20.951], [0.793, 1.23, 20.932], [0.952, 4.952, 20.886], [3.259, 0.953, 20.924], [4.411, 6.952, 20.908], [6.722, 2.953, 20.916], [3.089, 5.252, 22.134], [5.396, 1.253, 22.14], [-2.685, 7.24, 22.177], [-0.368, 3.242, 22.16], [2.065, 3.013, 22.144], [-0.245, 7.01, 22.171], [5.536, 5.015, 22.152], [7.849, 1.018, 22.177], [4.19, 3.337, 23.32], [1.904, 7.303, 23.401], [-1.556, 5.272, 23.474], [0.769, 1.297, 23.471], [0.916, 5.032, 23.382], [3.2, 1.028, 23.422], [4.362, 7.021, 23.426], [6.687, 3.031, 23.426]]}, "structure_relaxed_in_r2scan": {"lattice_angstrom": [[9.23, 0.0, 0.0], [-4.615, 7.993, 0.0], [4.591, -0.677, 40.588]], "species": ["Ni", "Ni", "Ni", "Ni", "Ni", "Ni", "Ni", "Ni", "Mo", "Ni", "Ni", "Mo", "Ni", "Ni", "Mo", "Mo", "Ni", "Ni", "Ni", "Ni", "Ni", "Ni", "Ni", "Si", "Si", "Si", "Si", "Si", "Ni", "Si", "Si", "Si", "C", "C", "C", "C", "C", "C", "C", "C", "C", "Si", "Si", "Si", "Si", "Si", "Si", "Si", "Si", "Si", "C", "C", "C", "C", "C", "C", "C", "C", "C", "Si", "Si", "Si", "Si", "Si", "Si", "Si", "Si", "Si", "C", "C", "C", "C", "C", "C", "C", "C", "C", "Si", "Si", "Si", "Si", "Si", "Si", "Si", "Si", "Si", "C", "C", "C", "C", "C", "C", "C", "C", "C", "Si", "Si", "Si", "Si", "Si", "Si", "Si", "Si", "Si", "C", "C", "C", "C", "C", "C", "C", "C", "C", "Si", "Si", "Si", "Si", "Si", "Si", "Si", "Si", "Si", "C", "C", "C", "C", "C", "C", "C", "C", "C", "Si", "Si", "Si", "Si", "Si", "Si", "Si", "Si", "Si", "C", "C", "C", "C", "C", "C", "C", "C", "C", "Si", "Si", "Si", "Si", "Si", "Si", "Si", "Si", "Si", "C", "C", "C", "C", "C", "C", "C", "C", "C", "Si", "Si", "Si", "Si", "Si", "Si", "Si", "Si", "Si", "C", "C", "C", "C", "C", "C", "C", "C", "C", "Si", "Si", "Si", "Si", "Si", "Si", "Si", "Si", "Si", "Ni", "Ni", "Ni", "Ni", "Ni", "Ni", "Ni", "Ni", "Ni", "Ni", "Ni", "Mo", "Mo", "Mo", "Ni", "Mo", "Ni", "Ni", "Ni", "Ni", "Ni", "Ni", "Ni", "Ni", "Mo", "Mo", "Mo", "Mo", "Ni", "Ni", "Ni", "Ni", "Ni", "Ni", "Ni", "Ni", "Ni", "Ni", "Ni", "Ni", "Ni", "Ni", "Ni", "Ni", "Mo", "Mo", "Mo", "Mo", "Ni", "Ni", "Ni", "Ni", "Ni", "Ni", "Ni", "Ni", "Mo", "Mo", "Mo", "Mo", "Ni", "Ni", "Ni", "Ni", "Ni", "Ni", "Ni", "Ni", "Ni", "Ni", "Ni", "Ni", "Ni", "Ni", "Ni", "Ni", "Mo", "Mo", "Mo", "Mo"], "cartesian_positions_angstrom": [[4.323, 7.681, -16.013], [0.958, 5.695, -15.936], [3.279, 1.696, -15.981], [0.827, 1.867, -15.951], [6.704, 3.715, -15.954], [1.917, 7.906, -15.902], [4.279, 3.925, -15.934], [-1.525, 5.949, -15.885], [-0.299, 3.857, -14.9], [5.335, 5.815, -14.83], [7.892, 1.585, -14.752], [-2.708, 7.917, -14.7], [2.146, 3.559, -14.722], [-0.293, 7.825, -14.728], [5.495, 1.985, -14.583], [2.94, 5.746, -14.199], [0.06, 5.852, -13.573], [-2.171, 4.776, -13.605], [3.208, 1.812, -13.498], [4.666, 3.98, -13.459], [4.298, 7.77, -13.519], [1.808, 7.922, -13.451], [0.655, 2.082, -13.407], [5.145, 6.071, -12.326], [7.775, 1.302, -12.266], [4.477, 0.42, -12.278], [-0.361, 3.798, -12.291], [2.821, 3.682, -12.324], [-1.739, 6.648, -12.248], [6.361, 3.274, -12.176], [1.644, 6.129, -12.141], [1.699, 0.54, -12.18], [4.67, 6.187, -10.435], [7.727, 0.917, -10.397], [4.633, 0.856, -10.406], [-0.038, 3.621, -10.402], [3.017, 3.559, -10.427], [-1.538, 6.24, -10.312], [6.139, 3.518, -10.339], [1.529, 0.874, -10.344], [1.572, 6.222, -10.319], [3.144, 7.116, -9.808], [4.598, 4.427, -9.798], [3.082, 1.762, -9.799], [0.011, 1.816, -9.776], [-1.57, 4.48, -9.738], [-0.012, 7.094, -9.732], [6.159, 1.747, -9.748], [-3.055, 7.088, -9.719], [1.514, 4.448, -9.733], [3.1, 7.112, -7.898], [3.082, 1.778, -7.895], [4.604, 4.435, -7.894], [0.005, 1.796, -7.88], [6.155, 1.763, -7.866], [-1.55, 4.445, -7.851], [0.012, 7.105, -7.847], [1.53, 4.441, -7.859], [-3.084, 7.108, -7.838], [3.079, 5.334, -7.251], [1.553, 7.987, -7.238], [0.003, 0.013, -7.238], [-1.535, 7.995, -7.237], [7.69, 2.667, -7.238], [4.614, 2.661, -7.249], [1.544, 2.666, -7.24], [-0.008, 5.331, -7.225], [6.14, 5.33, -7.233], [-0.003, 0.008, -5.344], [7.691, 2.665, -5.344], [6.146, 5.328, -5.34], [-1.537, 7.997, -5.343], [1.542, 2.664, -5.346], [-0.003, 5.328, -5.336], [1.545, 7.991, -5.344], [4.615, 2.664, -5.351], [3.077, 5.333, -5.352], [3.079, 7.107, -4.718], [6.155, 1.776, -4.721], [4.612, 4.44, -4.72], [-3.079, 7.108, -4.721], [0.0, 1.78, -4.718], [-1.542, 4.44, -4.718], [0.002, 7.106, -4.719], [3.078, 1.777, -4.719], [1.54, 4.442, -4.721], [3.077, 7.105, -2.831], [6.153, 1.776, -2.831], [4.615, 4.441, -2.831], [-3.077, 7.105, -2.831], [0.0, 1.776, -2.831], [-1.538, 4.441, -2.831], [0.0, 7.105, -2.831], [3.077, 1.776, -2.831], [1.538, 4.441, -2.831], [1.538, 6.217, -2.204], [4.615, 0.888, -2.204], [3.077, 3.553, -2.204], [4.615, 6.217, -2.204], [7.692, 0.888, -2.204], [6.153, 3.553, -2.204], [-1.538, 6.217, -2.204], [1.538, 0.888, -2.204], [0.0, 3.553, -2.204], [1.538, 6.217, -0.317], [4.615, 0.888, -0.317], [3.077, 3.553, -0.317], [4.615, 6.217, -0.317], [7.692, 0.888, -0.317], [6.153, 3.553, -0.317], [-1.538, 6.217, -0.317], [1.538, 0.888, -0.317], [0.0, 3.553, -0.317], [0.0, 0.0, 0.314], [7.692, 2.664, 0.314], [6.153, 5.329, 0.314], [-1.538, 7.993, 0.314], [1.538, 2.664, 0.314], [0.0, 5.329, 0.314], [1.538, 7.993, 0.314], [4.615, 2.664, 0.314], [3.077, 5.329, 0.314], [0.0, 0.0, 2.206], [7.692, 2.664, 2.206], [6.153, 5.329, 2.206], [-1.538, 7.993, 2.206], [1.538, 2.664, 2.206], [0.0, 5.329, 2.206], [1.538, 7.993, 2.206], [4.615, 2.664, 2.206], [3.077, 5.329, 2.206], [1.538, 6.217, 2.831], [4.615, 0.888, 2.831], [3.077, 3.553, 2.831], [4.615, 6.217, 2.831], [7.692, 0.888, 2.831], [6.153, 3.553, 2.831], [-1.538, 6.217, 2.831], [1.538, 0.888, 2.831], [0.0, 3.553, 2.831], [1.539, 6.214, 4.722], [4.61, 0.888, 4.714], [3.076, 3.556, 4.724], [4.614, 6.214, 4.717], [7.696, 0.889, 4.721], [6.15, 3.554, 4.72], [-1.541, 6.218, 4.713], [1.538, 0.884, 4.72], [0.001, 3.555, 4.726], [3.08, 7.102, 5.343], [6.149, 1.774, 5.335], [4.613, 4.445, 5.355], [-3.08, 7.097, 5.348], [0.008, 1.778, 5.352], [-1.543, 4.447, 5.343], [-0.003, 7.104, 5.338], [3.071, 1.78, 5.344], [1.539, 4.439, 5.362], [6.147, 1.77, 7.208], [-0.008, 7.103, 7.217], [3.084, 7.103, 7.228], [3.066, 1.784, 7.23], [-1.545, 4.448, 7.228], [0.013, 1.782, 7.245], [-3.083, 7.092, 7.242], [4.608, 4.445, 7.262], [1.539, 4.44, 7.273], [1.54, 7.984, 7.836], [7.684, 2.666, 7.827], [3.069, 0.008, 7.842], [4.611, 2.65, 7.854], [-0.013, 5.334, 7.871], [-4.616, 7.998, 7.871], [3.07, 5.346, 7.893], [6.154, 5.317, 7.893], [1.548, 2.662, 7.92], [1.542, 7.972, 9.701], [7.665, 2.667, 9.677], [3.061, 0.014, 9.71], [4.613, 2.633, 9.737], [-0.032, 5.345, 9.768], [0.006, 0.007, 9.758], [3.053, 5.349, 9.817], [6.155, 5.303, 9.838], [1.531, 2.652, 9.874], [-0.016, 7.145, 10.356], [6.184, 1.746, 10.374], [4.569, 4.37, 10.354], [-3.081, 7.125, 10.389], [-0.081, 1.783, 10.45], [1.474, 4.483, 10.44], [3.079, 7.195, 10.475], [-1.507, 4.374, 10.467], [3.146, 1.723, 10.483], [3.096, 5.363, 12.003], [1.962, 2.926, 12.05], [5.749, 5.093, 12.076], [7.77, 1.014, 12.255], [-0.48, 3.294, 12.298], [5.353, 1.242, 12.381], [-0.258, 7.099, 12.508], [-2.626, 7.269, 12.522], [4.192, 3.422, 13.17], [0.691, 1.314, 13.348], [1.939, 7.259, 13.393], [0.916, 5.024, 13.37], [3.2, 1.125, 13.479], [4.393, 7.075, 13.382], [-1.487, 5.247, 13.444], [6.62, 3.016, 13.433], [2.05, 3.05, 14.549], [5.548, 5.045, 14.565], [3.109, 5.267, 14.58], [7.839, 0.999, 14.696], [-0.385, 3.241, 14.735], [-0.218, 6.972, 14.81], [5.419, 1.184, 14.784], [-2.64, 7.237, 14.845], [4.26, 3.244, 15.744], [1.974, 7.191, 15.907], [-1.506, 5.2, 15.922], [0.794, 1.231, 15.858], [0.981, 4.935, 15.884], [3.264, 0.996, 15.97], [4.421, 6.94, 15.898], [6.699, 2.936, 15.927], [3.11, 5.233, 17.116], [5.4, 1.249, 17.193], [-2.674, 7.249, 17.23], [-0.364, 3.236, 17.18], [2.096, 2.997, 17.105], [-0.23, 7.005, 17.225], [5.546, 4.987, 17.12], [7.854, 0.998, 17.179], [4.218, 3.304, 18.35], [1.917, 7.292, 18.419], [-1.547, 5.287, 18.432], [0.761, 1.306, 18.403], [0.916, 5.03, 18.376], [3.218, 1.042, 18.45], [4.379, 7.027, 18.406], [6.679, 3.03, 18.42], [2.069, 3.016, 19.613], [-0.23, 6.989, 19.663], [5.542, 5.01, 19.628], [7.854, 1.008, 19.649], [3.095, 5.245, 19.634], [5.41, 1.232, 19.67], [-2.67, 7.235, 19.695], [-0.372, 3.252, 19.66], [4.256, 3.229, 20.829], [1.951, 7.216, 20.905], [-1.516, 5.213, 20.96], [0.803, 1.225, 20.906], [0.951, 4.956, 20.873], [3.262, 0.964, 20.904], [4.412, 6.949, 20.893], [6.714, 2.951, 20.894], [3.087, 5.261, 22.139], [5.391, 1.261, 22.128], [-2.683, 7.25, 22.166], [-0.379, 3.237, 22.143], [2.069, 3.018, 22.116], [-0.241, 7.006, 22.129], [5.534, 5.017, 22.136], [7.846, 1.0, 22.136], [4.209, 3.32, 23.311], [1.881, 7.313, 23.39], [-1.552, 5.254, 23.458], [0.759, 1.307, 23.42], [0.903, 5.037, 23.36], [3.208, 1.035, 23.423], [4.362, 7.033, 23.412], [6.684, 3.016, 23.415]]}}], "notes_on_the_results": {"notes": ["the search could add or remove atoms at the chemical potentials given, as if from a reservoir, and the interface energy includes what that gained; had the two crystals been their only source, with pure elements left over, the same cells would give 1.94 J/m², or less if those elements reacted in turn"]}, "run_times": ["structure search with the learned potential PET-MAD, 2 runs (206 to 274 atoms): 920 to 1,160 s each on 16 vCPUs (AMD EPYC).", "r²SCAN relaxation in our DFT code, 2 runs (206 to 274 atoms): 228 to 839 s each on 16 vCPUs (Intel Xeon).", "r²SCAN single point in our DFT code (206 atoms): 4,066 s on 16 vCPUs (Intel Xeon).", "r²SCAN single point in our DFT code (274 atoms): 482 s on 60 vCPUs (Intel Xeon)."]}